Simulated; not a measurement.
{"series": "Loss of a proton from Ce(IV) with 1 × citrate, at a net charge of q", "what_changes": "the net charge q, by protons", "about": "These values are gathered from the members' own records, and the series may have further members that aren't given here. A pair of members is compared in the methods that have both. The methods disagree on it if two put it in opposite orders, each by more than any stated margin, and it's otherwise too close to tell if one is within that margin. Signs are counted likewise. A percentage is null where the mean size is within the margin. Agreement between methods doesn't show that they're right.", "quantities": [{"quantity": "pKa, with 12 outer waters", "methods_and_checks": ["Single points in def2-TZVPD and SMD water, with any CCSD(T) in a local approximation (DLPNO) and near its basis limit, on B3LYP-D4's structures and vibrations of the lowest forms that a learned potential proposed, at 25 °C. Any CCSD(T) has ωB97M-V's outer waters. All methods share their arrangements, which scatter by about 6 kJ/mol a solute, so small differences between members may be chance. Against 183 pKa values of complexes and oxoacids that were measured, or follow from measured constants, ωB97M-V's values with 12 outer waters were 1.6 powers of ten off on average (26% of their mean size), with a mean error of −0.3. The other methods' average misses were: PBE0-D3(BJ) 2.2, r²SCAN-D4 2.6, CCSD(T) 2.1 (on 81). Between like-charged cases that differ only in the ion or the ligand, the 1548 changes were off by 55% of their measured mean size, and 90% of the 1221 of a power of ten or more had the right sign. Within one oxidation state, the 563 changes were off by 80% of their measured mean size, and 85% of the 362 of a power of ten or more had the right sign. The check of ωB97M-V, whose marks were 2 powers of ten, 50% and 85%, was missed. "], "members": [{"member": "q = +2", "note": "[Ce(C₆H₆O₇)(H₂O)₅]²⁺ ⇌ [Ce(C₆H₅O₇)(H₂O)₅]⁺ + H⁺.", "ωB97M-V": -1.2, "PBE0-D3(BJ)": -1.9, "r²SCAN-D4": -2.3}, {"member": "q = +1", "note": "[Ce(C₆H₅O₇)(H₂O)₅]⁺ ⇌ [Ce(C₆H₅O₇)(OH)(H₂O)₄] + H⁺.", "ωB97M-V": 8.1, "PBE0-D3(BJ)": 6.3, "r²SCAN-D4": 6.3}], "agreement": {"margin": 0.5, "all methods": {"on_each_member's_sign": {"agree": 2, "disagree": 0}, "on_each_pair's_order": {"agree": 1, "disagree": 0}}, "PBE0-D3(BJ) against ωB97M-V": {"on_each_member's_sign": {"agree": 2, "disagree": 0}, "on_each_pair's_order": {"agree": 1, "disagree": 0}, "mean_difference": -1.25, "mean_absolute_difference_as_percent_of_the_mean_size": 26.9, "mean_absolute_difference_in_changes_between_members_as_percent_of_their_mean_size": 11.8}, "r²SCAN-D4 against ωB97M-V": {"on_each_member's_sign": {"agree": 2, "disagree": 0}, "on_each_pair's_order": {"agree": 1, "disagree": 0}, "mean_difference": -1.45, "mean_absolute_difference_as_percent_of_the_mean_size": 31.2, "mean_absolute_difference_in_changes_between_members_as_percent_of_their_mean_size": 7.5}}}, {"quantity": "pKa, with no outer waters", "methods_and_checks": ["Single points in def2-TZVPD and SMD water, with any CCSD(T) in a local approximation (DLPNO) and near its basis limit, on B3LYP-D4's structures and vibrations of the lowest forms that a learned potential proposed, at 25 °C. Each species' form was chosen by ωB97M-V, allowing for outer waters, and so needn't be its lowest without them, or in another method. Against 184 pKa values of complexes and oxoacids that were measured, or follow from measured constants, ωB97M-V's values with no outer waters were 3.7 powers of ten off on average (61% of their mean size), with a mean error of −1.6. The other methods' average misses were: PBE0-D3(BJ) 3.7, r²SCAN-D4 3.6, LC-ωPBE-D3(BJ) 3.8, CCSD(T) 4.3 (on 98). Between like-charged cases that differ only in the ion or the ligand, the 1583 changes were off by 91% of their measured mean size, and 87% of the 1256 of a power of ten or more had the right sign. Within one oxidation state, the 564 changes were off by 118% of their measured mean size, and 85% of the 363 of a power of ten or more had the right sign. The check of ωB97M-V, whose marks were 2 powers of ten, 50% and 85%, was missed. "], "members": [{"member": "q = +2", "note": "[Ce(C₆H₆O₇)(H₂O)₅]²⁺ ⇌ [Ce(C₆H₅O₇)(H₂O)₅]⁺ + H⁺.", "ωB97M-V": -1.7, "PBE0-D3(BJ)": -0.3, "r²SCAN-D4": -1.2, "LC-ωPBE-D3(BJ)": 0.4}, {"member": "q = +1", "note": "[Ce(C₆H₅O₇)(H₂O)₅]⁺ ⇌ [Ce(C₆H₅O₇)(OH)(H₂O)₄] + H⁺.", "ωB97M-V": 1.2, "PBE0-D3(BJ)": 4.0, "r²SCAN-D4": 2.8, "LC-ωPBE-D3(BJ)": 3.9}], "agreement": {"margin": 0.5, "all methods": {"on_each_member's_sign": {"agree": 1, "disagree": 0, "too_close_to_tell": 1}, "on_each_pair's_order": {"agree": 1, "disagree": 0}}, "PBE0-D3(BJ) against ωB97M-V": {"on_each_member's_sign": {"agree": 1, "disagree": 0, "too_close_to_tell": 1}, "on_each_pair's_order": {"agree": 1, "disagree": 0}, "mean_difference": 2.1, "mean_absolute_difference_as_percent_of_the_mean_size": 144.8, "mean_absolute_difference_in_changes_between_members_as_percent_of_their_mean_size": 48.3}, "r²SCAN-D4 against ωB97M-V": {"on_each_member's_sign": {"agree": 2, "disagree": 0}, "on_each_pair's_order": {"agree": 1, "disagree": 0}, "mean_difference": 1.05, "mean_absolute_difference_as_percent_of_the_mean_size": 72.4, "mean_absolute_difference_in_changes_between_members_as_percent_of_their_mean_size": 37.9}, "LC-ωPBE-D3(BJ) against ωB97M-V": {"on_each_member's_sign": {"agree": 1, "disagree": 0, "too_close_to_tell": 1}, "on_each_pair's_order": {"agree": 1, "disagree": 0}, "mean_difference": 2.4, "mean_absolute_difference_as_percent_of_the_mean_size": 165.5, "mean_absolute_difference_in_changes_between_members_as_percent_of_their_mean_size": 20.7}}}]}